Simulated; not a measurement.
{"formula": "EuRhSiN", "space_group": "P4/nmm", "property": "band gap", "method": {"name": "HSE06, without phonons or spin–orbit coupling", "program": "dft", "known_error": "In our tests HSE06 left no gap in two magnets that are measured to have one of about 1 eV or more."}, "notes": ["The calculation keeps the crystal's symmetry, so it could miss a gap that needs orbitals or charges to order, or atoms to pair.", "The remaining notes are on the crystal's structure and ground state.", "r²SCAN puts Eu's filled 4f levels too high, which narrows the gap of a compound of divalent Eu or closes it, and its volume can be 5% too small. It also binds trivalent Eu too weakly, by about 0.6 eV for each Eu atom beyond its usual error, in our test against measurement.", "r²SCAN can choose the wrong magnetic order in a metal."], "structure": {"origin_choice": 2, "cell": {"a": 3.931, "c": 8.282}, "sites": [["Eu", "2c", 0.25, 0.25, 0.3488], ["Rh", "2a", 0.75, 0.25, 0], ["Si", "2c", 0.25, 0.25, 0.8451], ["N", "2c", 0.25, 0.25, 0.6383]], "relaxed_in": "r²SCAN", "starting_structure": "a guess, made by putting other elements into another crystal's structure, and relaxing or resizing it with learned potentials"}, "values": {"band_gap_eV": 0.0}, "ground_state": {"method": "r²SCAN", "program": "dft", "energy_above_hull_meV_per_atom": 0, "band_gap_eV": 0.0, "magnetic_order": "antiferromagnetic"}, "run_times": {"this_property": ["HSE06 single point with band energies (16 atoms, 98 k-points, bands at 5 k-points, spin-polarised): 9.0 min on 16 vCPUs (Intel Xeon).", "HSE06 single point with band energies (16 atoms, 98 k-points, bands at 5 k-points, spin-polarised): 6.3 min on 32 vCPUs (Intel Xeon).", "PBEsol+U single point (16 atoms, 16 k-points, spin-polarised): 32 s on 4 vCPUs (Intel Xeon).", "PBEsol+U search for the lowest filling of the orbitals (16 atoms, 16 k-points, spin-polarised, light settings): 26 s on 4 vCPUs (Intel Xeon).", "PBEsol+U single point (16 atoms, 16 k-points, spin-polarised): 15 s on 4 vCPUs (Intel Xeon).", "Together these used 5.9 vCPU-hours."]}}